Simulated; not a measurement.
{"formula": "Y2Rh12Si7", "space_group": "P-3", "property": "plasma frequency and Fermi velocity", "method": {"name": "r²SCAN", "program": "The DFT code and BoltzTraP2 26.3.1", "known_error": "In our tests on 28 metals, its plasma frequencies missed the measured ones by 13% in the median and were mostly too high, most of all in the magnets Fe and FeSn, at 1.7 and 2.6 times the measured."}, "notes": ["BoltzTraP2 interpolated the bands from 374 irreducible k-points. The sums over the Fermi surface are at 300 K, without spin–orbit coupling. The plasma frequency is Drude's, unscreened. All electrons are taken to have one mean free path λ, which isn't calculated. Correlations that make electrons heavier are left out."], "structure": {"cell": {"a": 9.66, "c": 3.833}, "sites": [["Y", "2d", "1/3", "2/3", 0.249], ["Rh", "6g", 0.0626, 0.4431, 0.7483], ["Rh", "6g", 0.1191, 0.2622, 0.2441], ["Si", "1a", 0, 0, 0], ["Si", "6g", 0.1098, 0.7098, 0.7485]], "relaxed_in": "r²SCAN", "starting_structure": "a calculated one from the Alexandria database"}, "values": {"plasma_frequency_eV": 2.46, "rms_fermi_velocity_1e5_m_per_s": 3.44, "resistivity_times_mean_free_path_1e-16_ohm_m2": 29.8, "lowest_plasma_frequency_eV": 2.18, "highest_plasma_frequency_eV": 2.95, "resistivity_times_mean_free_path_along_best_axis_1e-16_ohm_m2": 21.8, "resistivity_times_mean_free_path_along_worst_axis_1e-16_ohm_m2": 36.5}, "ground_state": {"method": "r²SCAN", "program": "dft", "energy_above_hull_meV_per_atom": 0, "magnetic_order": "none"}, "notes_on_the_results": {"notes": ["The plasma frequency is 2.18 eV in the ab plane and 2.95 along c, with a root mean square of 2.46. On their own k-mesh, these sums have 0.29 states per eV and atom at the Fermi level.", "The resistivity times λ is 36.5 × 10⁻¹⁶ Ω m² in the ab plane and 21.8 along c, with a harmonic mean of 29.8."]}, "run_times": {"this_property": ["r²SCAN single point with band energies, 5 runs (21 atoms, 160 k-points): from 24 s (bands at 55 k-points) to 75 s (bands at 374 k-points) on 16 vCPUs, summing to 3.3 min.", "BoltzTraP2, band interpolation and Boltzmann transport, 3 runs (21 atoms, 7 bands): from 3 s (55 irreducible k-points) to 4 s (374 irreducible k-points) on 4 vCPUs, summing to 10 s.", "Together these used 53 vCPU-minutes."]}}